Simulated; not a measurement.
{"material": "amorphous SiO₂/largely crystalline HfO₂ with an oxide layer of Te, at 10.9×10¹⁴ cations/cm²", "family": "thinner and thicker dipole layers between amorphous silica and largely crystalline hafnia", "design": {"dopant": "Te", "codopant": null, "share": 50, "cations": 12}, "added_cations_1e14_per_cm2": {"Te": 10.88}, "method": "Learned potentials made this structure. NEP89 quenched the two films, and PET-MAD relaxed them, and then, with every mass set to 25 u, melted the middle of the stack at 5000 K, held it at 3200 K for 4.5 ps, cooled it to 1400 K in 9 ps and then to 100 K, and relaxed it. r²SCAN at 500 eV (PAW, Γ point, dipole correction) then relaxed it for up to 12 steps, towards 0.12 eV/Å. Atoms tagged 0 stayed where the potentials put them, and those tagged 2 moved as one body. The undoped stacks' and crystalline oxides' values were calculated beforehand in the DFT code, with the same PAW files. A threshold shift is the vacuum step of a blank, which is the same stack with a layer of HfO₂, less this stack's. The blank's layer has as many cations as this one. What HSE06 adds to the blank is taken from a blank with eight. No cell was tested for whether bonds still join the silica to the hafnia.", "check_against_measurements": "At this dose the method failed its check. With La, Al and Y, mean shifts from the blank were 0.37 V off, where predicting no shift gives 0.29, though the three came out in the measured order. From the stack with no layer, which wasn't the check's zero, they were 0.20 V off. The measured values were interpolated or scaled from other doses, and the other elements and quantities are unchecked at this one. No measured shift was compared for Te.", "limits": "There is no silicon channel, gate metal or fixed charge, and the layer was put at the interface by hand. The potentials have no explicit long-range electrostatics. PET-MAD's energies favour large dipoles more than r²SCAN's do, so it probably exaggerates differences between layers. The slab's free faces can set its gap. The melt's height is fixed by an assumed volume for each oxide, which the added thickness mostly repeats.", "note": "This is one small glass. Its step scatters from glass to glass by 0.6 to 1.2 V, depending on the layer, so only the mean of many is a prediction. A state's shares are as the DFT code divides it among the atoms, and another division would give other shares.", "zero_of_the_shifts": "The blank only adds HfO₂ to HfO₂, which should shift nothing, yet its vacuum step lies 0.41 ± 0.05 V from that of the stack with no layer, for an unknown cause. So the zero of these shifts is unsure by about that much, and those from the blank were mostly more negative than the measured ones.", "threshold_shift_of_all_cells_V": {"mean": -0.941, "standard_error": 0.08, "cells": 128, "mean_from_the_stack_with_no_layer": -0.531}, "r2SCAN": {"vacuum_step_hafnia_less_silica_eV": -1.5, "slab_gap_eV": 3.545, "highest_filled_state_shares": {"O": 0.95, "Si": 0.04, "Hf": 0.0, "Te": 0.0}, "lowest_empty_state_shares": {"O": 0.44, "Si": 0.0, "Hf": 0.05, "Te": 0.51}, "threshold_shift_V": 0.214, "largest_force_left_eV_per_angstrom": 0.104, "dopants": {"Te": {"effective_coordination_number": 3.34, "oxygen_bond_angstrom": 1.931, "share_of_its_oxygens_on_Si": 0.03, "share_of_its_oxygens_on_Hf": 0.7}}, "Si_O_Si_bridges": 48, "oxygens_on_one_Si": 1, "O_O_bonds": 0}, "structure_from_the_learned_potentials": {"cell_angstrom": [10.5, 10.5, 32.0], "elements": "O O Si Si Si Si O Si O O O Si O O O O O O O O Si Si Si Si O O O O O O O Si O O O O O O Si O Si O O O Si Si Si Si O O Si Si Si O O O Si O O O O O O Si Si Si O O O O O O Hf O O O Hf O Hf O O Hf Hf O Hf O O O O Hf O Hf Hf O O O O O O O O O O O O O O O O Hf O O Hf Hf O Hf O O O O Hf Hf Hf O Hf Hf Hf Hf O O O O O O Hf O O O O Hf Hf O O Hf O O O O Te O O Te O Te O Te Te O O O Te O O Te Te O Te O O O O O O Te O O Te O Te O", "tags": "010000111110011101010010010000100010011011011011111011111011000100110000112111222221222122211122112221212111111212222112121212211211222112112121111111111111111111111111111111111111", "positions_angstrom": [[1.488, 1.186, 7.06], [3.643, 1.516, 9.923], [5.208, 3.607, 6.404], [2.001, 6.512, 8.625], [0.108, 1.765, 7.754], [2.524, 10.424, 6.834], [0.289, 3.862, 11.18], [8.123, 1.124, 11.942], [3.576, 3.328, 11.827], [3.913, 0.235, 21.31], [7.047, 2.325, 12.218], [10.142, 4.735, 8.054], [2.964, 9.984, 8.353], [9.766, 8.979, 10.443], [4.722, 9.652, 10.36], [7.976, 10.44, 13.023], [0.076, 7.246, 5.26], [8.935, 8.033, 12.763], [6.92, 10.474, 6.272], [3.974, 0.659, 12.366], [5.449, 0.636, 6.606], [6.545, 5.991, 6.545], [4.209, 4.804, 11.659], [3.738, 6.014, 6.269], [5.057, 3.62, 8.02], [6.612, 3.818, 10.066], [7.717, 6.801, 5.79], [5.443, 2.107, 5.927], [2.614, 6.814, 5.436], [1.752, 9.341, 5.902], [2.325, 7.165, 10.052], [5.653, 4.68, 9.083], [9.348, 0.839, 7.245], [1.266, 7.563, 7.628], [7.284, 8.628, 11.065], [9.539, 5.99, 7.234], [3.376, 6.123, 7.854], [3.33, 8.543, 12.209], [9.53, 4.832, 10.814], [9.103, 8.836, 6.375], [4.5, 9.647, 11.976], [0.198, 1.795, 9.4], [10.342, 3.314, 7.274], [9.625, 1.723, 11.96], [6.896, 3.837, 11.656], [9.23, 7.217, 6.189], [3.233, 1.794, 11.464], [7.434, 8.866, 12.78], [4.507, 5.226, 10.111], [9.134, 4.44, 9.291], [0.303, 2.235, 10.976], [4.172, 0.146, 9.231], [2.459, 7.307, 11.655], [8.319, 4.581, 11.873], [9.859, 6.388, 10.808], [0.983, 7.645, 12.236], [9.982, 7.807, 11.583], [7.96, 9.428, 8.469], [1.641, 1.622, 11.621], [7.958, 0.549, 10.439], [6.523, 4.466, 5.978], [3.907, 4.44, 5.841], [3.986, 0.092, 6.086], [8.225, 9.482, 10.062], [1.427, 7.761, 6.012], [8.323, 10.082, 7.043], [5.686, 4.672, 12.383], [3.184, 5.937, 12.239], [5.176, 6.732, 6.078], [1.083, 5.178, 8.665], [6.45, 5.825, 8.196], [5.37, 0.556, 8.226], [7.61, 1.608, 22.568], [2.021, 4.492, 19.108], [7.505, 4.139, 24.918], [1.332, 0.197, 16.8], [3.145, 1.245, 16.184], [2.032, 2.648, 22.189], [7.506, 7.92, 26.296], [0.511, 6.673, 24.715], [4.006, 4.145, 24.927], [5.756, 5.256, 25.201], [4.004, 7.923, 26.302], [9.204, 5.496, 23.058], [5.756, 0.011, 25.209], [0.506, 4.144, 24.927], [9.256, 1.374, 26.689], [6.096, 7.611, 19.38], [2.255, 1.379, 26.696], [4.005, 2.675, 26.32], [5.756, 1.376, 26.687], [0.655, 6.798, 22.594], [7.605, 6.956, 22.647], [1.145, 7.73, 15.345], [2.256, 9.071, 26.733], [2.256, 3.823, 26.74], [7.476, 3.091, 20.958], [5.581, 8.038, 22.682], [9.252, 3.819, 26.738], [0.509, 9.398, 24.917], [3.998, 1.426, 24.734], [4.199, 5.611, 20.963], [2.254, 6.629, 26.68], [3.806, 8.033, 20.752], [7.504, 1.421, 24.732], [5.156, 8.088, 16.288], [4.137, 2.948, 20.578], [9.12, 7.506, 19.493], [6.068, 0.135, 22.891], [7.675, 6.283, 18.721], [9.162, 0.321, 23.155], [3.994, 6.674, 24.716], [9.455, 9.073, 20.831], [0.508, 7.921, 26.301], [5.758, 9.067, 26.728], [2.256, 0.017, 25.214], [7.506, 9.394, 24.91], [2.31, 8.078, 22.882], [3.304, 10.01, 15.076], [4.004, 9.398, 24.917], [2.244, 9.482, 21.382], [0.506, 2.674, 26.321], [3.777, 1.764, 22.574], [9.257, 6.624, 26.669], [0.39, 1.483, 22.62], [9.256, 5.255, 25.201], [2.255, 5.261, 25.205], [3.871, 6.776, 22.636], [7.263, 8.142, 14.378], [5.759, 3.821, 26.739], [7.728, 4.903, 17.087], [2.208, 0.293, 23.136], [5.754, 6.627, 26.667], [0.507, 1.426, 24.734], [7.506, 2.672, 26.317], [9.297, 2.843, 22.819], [7.543, 8.608, 21.416], [9.254, 9.064, 26.726], [0.518, 5.583, 17.105], [9.153, 4.264, 21.366], [9.257, 0.011, 25.21], [7.545, 5.66, 21.057], [7.504, 6.668, 24.713], [5.786, 4.238, 21.282], [5.634, 2.713, 22.659], [0.459, 10.472, 21.31], [9.359, 4.878, 19.201], [1.561, 2.307, 15.398], [1.137, 9.246, 17.991], [2.834, 8.356, 17.304], [9.746, 10.307, 18.924], [8.026, 4.537, 15.288], [3.233, 2.202, 17.983], [2.455, 2.687, 19.642], [5.207, 0.758, 16.768], [8.955, 1.54, 19.246], [0.667, 5.893, 15.267], [7.232, 2.59, 15.727], [10.288, 2.313, 17.701], [9.713, 3.566, 15.236], [5.697, 2.585, 16.866], [2.217, 9.978, 19.3], [9.322, 6.1, 14.957], [3.308, 8.19, 15.448], [4.49, 6.618, 19.324], [8.148, 0.52, 20.797], [6.878, 8.869, 16.056], [5.765, 5.478, 23.006], [2.298, 5.542, 23.116], [0.42, 5.355, 21.118], [10.146, 2.456, 20.434], [5.742, 9.207, 12.862], [4.323, 2.853, 15.568], [5.757, 9.44, 21.345], [7.689, 7.557, 17.101], [9.451, 7.945, 22.625], [0.509, 5.868, 19.175], [0.812, 8.005, 20.841], [10.325, 1.788, 15.898], [5.851, 5.103, 19.146]]}, "structure_after_r2SCAN": {"cell_angstrom": [10.5, 10.5, 32.0], "elements": "O O Si Si Si Si O Si O O O Si O O O O O O O O Si Si Si Si O O O O O O O Si O O O O O O Si O Si O O O Si Si Si Si O O Si Si Si O O O Si O O O O O O Si Si Si O O O O O O Hf O O O Hf O Hf O O Hf Hf O Hf O O O O Hf O Hf Hf O O O O O O O O O O O O O O O O Hf O O Hf Hf O Hf O O O O Hf Hf Hf O Hf Hf Hf Hf O O O O O O Hf O O O O Hf Hf O O Hf O O O O Te O O Te O Te O Te Te O O O Te O O Te Te O Te O O O O O O Te O O Te O Te O", "tags": "010000111110011101010010010000100010011011011011111011111011000100110000112111222221222122211122112221212111111212222112121212211211222112112121111111111111111111111111111111111111", "positions_angstrom": [[1.488, 1.186, 7.06], [3.65, 1.519, 9.922], [5.208, 3.607, 6.404], [2.001, 6.512, 8.625], [0.108, 1.765, 7.754], [2.524, 10.424, 6.834], [0.291, 3.875, 11.162], [8.127, 1.144, 11.931], [3.595, 3.332, 11.835], [3.902, 0.143, 21.209], [7.058, 2.346, 12.215], [10.142, 4.735, 8.054], [2.964, 9.984, 8.353], [9.783, 9.003, 10.434], [4.718, 9.649, 10.358], [7.969, 10.458, 13.007], [0.076, 7.246, 5.26], [8.955, 8.059, 12.746], [6.92, 10.474, 6.272], [3.977, 0.668, 12.362], [5.449, 0.636, 6.606], [6.545, 5.991, 6.545], [4.219, 4.809, 11.656], [3.738, 6.014, 6.269], [5.057, 3.62, 8.02], [6.616, 3.825, 10.065], [7.717, 6.801, 5.79], [5.443, 2.107, 5.927], [2.614, 6.814, 5.436], [1.752, 9.341, 5.902], [2.328, 7.174, 10.048], [5.653, 4.68, 9.083], [9.348, 0.839, 7.245], [1.266, 7.563, 7.628], [7.297, 8.64, 11.051], [9.539, 5.99, 7.234], [3.376, 6.123, 7.854], [3.328, 8.552, 12.208], [9.534, 4.848, 10.801], [9.103, 8.836, 6.375], [4.501, 9.656, 11.97], [0.197, 1.796, 9.397], [10.342, 3.314, 7.274], [9.63, 1.738, 11.955], [6.904, 3.855, 11.65], [9.23, 7.217, 6.189], [3.24, 1.804, 11.459], [7.447, 8.88, 12.757], [4.504, 5.221, 10.107], [9.127, 4.449, 9.286], [0.308, 2.247, 10.968], [4.172, 0.146, 9.231], [2.467, 7.31, 11.649], [8.327, 4.6, 11.866], [9.856, 6.406, 10.791], [0.99, 7.639, 12.231], [9.996, 7.823, 11.566], [7.96, 9.428, 8.469], [1.648, 1.642, 11.615], [7.963, 0.565, 10.429], [6.523, 4.466, 5.978], [3.907, 4.44, 5.841], [3.986, 0.092, 6.086], [8.239, 9.499, 10.054], [1.427, 7.761, 6.012], [8.323, 10.082, 7.043], [5.699, 4.698, 12.375], [3.194, 5.945, 12.233], [5.176, 6.732, 6.078], [1.083, 5.178, 8.665], [6.45, 5.825, 8.196], [5.37, 0.556, 8.226], [7.583, 1.536, 22.433], [2.022, 4.435, 18.996], [7.472, 4.046, 24.781], [1.384, 0.207, 16.701], [3.19, 1.279, 16.072], [2.005, 2.577, 22.087], [7.473, 7.827, 26.16], [0.478, 6.581, 24.579], [3.973, 4.052, 24.791], [5.724, 5.163, 25.065], [3.971, 7.83, 26.166], [9.16, 5.411, 22.922], [5.723, -0.081, 25.073], [0.473, 4.051, 24.791], [9.223, 1.281, 26.553], [6.039, 7.535, 19.25], [2.222, 1.286, 26.56], [3.973, 2.582, 26.184], [5.723, 1.283, 26.551], [0.625, 6.722, 22.462], [7.565, 6.881, 22.514], [1.105, 7.792, 15.353], [2.223, 8.978, 26.597], [2.223, 3.731, 26.604], [7.445, 3.028, 20.836], [5.533, 7.97, 22.545], [9.219, 3.727, 26.602], [0.476, 9.305, 24.781], [3.965, 1.333, 24.598], [4.158, 5.529, 20.834], [2.221, 6.536, 26.544], [3.775, 7.943, 20.622], [7.471, 1.329, 24.595], [5.17, 8.049, 16.135], [4.088, 2.869, 20.462], [9.086, 7.461, 19.385], [6.046, 0.049, 22.745], [7.652, 6.257, 18.623], [9.131, 0.231, 23.009], [3.961, 6.581, 24.58], [9.422, 9.013, 20.728], [0.475, 7.828, 26.165], [5.725, 8.974, 26.592], [2.223, -0.076, 25.078], [7.473, 9.301, 24.774], [2.282, 7.997, 22.761], [3.35, 10.035, 14.974], [3.971, 9.306, 24.781], [2.21, 9.406, 21.257], [0.473, 2.582, 26.185], [3.745, 1.682, 22.456], [9.224, 6.531, 26.532], [0.362, 1.414, 22.495], [9.223, 5.162, 25.064], [2.222, 5.168, 25.069], [3.833, 6.693, 22.503], [7.276, 8.142, 14.337], [5.726, 3.728, 26.603], [7.696, 4.913, 16.966], [2.176, 0.211, 23.004], [5.721, 6.534, 26.531], [0.475, 1.333, 24.598], [7.473, 2.58, 26.181], [9.263, 2.766, 22.682], [7.502, 8.546, 21.296], [9.222, 8.972, 26.59], [0.614, 5.526, 16.981], [9.124, 4.203, 21.231], [9.224, -0.082, 25.074], [7.519, 5.604, 20.91], [7.471, 6.575, 24.577], [5.749, 4.159, 21.151], [5.601, 2.631, 22.528], [0.435, 10.412, 21.182], [9.347, 4.826, 19.055], [1.607, 2.346, 15.311], [1.164, 9.228, 17.837], [2.892, 8.416, 17.195], [9.746, 10.262, 18.781], [8.066, 4.533, 15.194], [3.263, 2.164, 17.896], [2.428, 2.629, 19.516], [5.254, 0.758, 16.644], [8.961, 1.474, 19.116], [0.661, 5.969, 15.167], [7.303, 2.577, 15.648], [10.307, 2.292, 17.581], [9.758, 3.592, 15.151], [5.776, 2.566, 16.788], [2.185, 9.922, 19.199], [9.299, 6.134, 14.973], [3.341, 8.227, 15.351], [4.452, 6.527, 19.195], [8.136, 0.468, 20.652], [6.87, 8.876, 15.99], [5.741, 5.395, 22.868], [2.266, 5.459, 22.975], [0.394, 5.283, 20.984], [10.12, 2.4, 20.307], [5.747, 9.209, 12.846], [4.407, 2.904, 15.52], [5.718, 9.365, 21.204], [7.661, 7.576, 17.03], [9.411, 7.861, 22.496], [0.508, 5.788, 19.037], [0.777, 7.943, 20.737], [10.37, 1.819, 15.78], [5.811, 5.042, 19.03]]}, "run_times": ["melt and quench of 2 cells with the learned potential PET-MAD, 64 runs (180 atoms): 2,871 to 10,060 s each on 4 vCPUs (AMD EPYC, Intel Xeon).", "r²SCAN relaxation, 128 runs (180 atoms): 181 to 1,734 s each on 16 vCPUs (AMD EPYC, Intel Xeon).", "HSE06 single point, 4 runs (180 atoms): 1,315 to 2,470 s each on 16 vCPUs (Intel Xeon)."]}